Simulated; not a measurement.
{"formula": "Rb5AtCl4", "space_group": "C2/m", "property": "spin–orbit splittings at the band edges", "method": {"name": "r²SCAN with spin–orbit coupling", "program": "dft", "known_error": "In our tests on 11 semiconductors with no atom heavier than tellurium, r²SCAN's split-off energies were typically 5% under the measured ones (in Carrier and Wei, arXiv:cond-mat/0403409), while its gaps are usually too narrow, and its spin splittings have had only one test against measurement (Sakano et al., arXiv:1205.3005)."}, "notes": ["The bands, and so the gap, were made self-consistent with spin–orbit coupling, with no atom moved.", "The crystal has an inversion, which with time reversal keeps every level twofold, so no band's spins are split.", "The remaining notes are on the crystal's structure and ground state.", "Nearly all the compounds of At from which the hull is built are copies of like elements' compounds, so a missing competing phase is likelier than usual.", "Spin–orbit coupling, left out unless a result names it, is strong in At. In our r²SCAN tests it raised four astatides' formation energies by 0.2 eV per At atom, lowered KAtF₄'s by as much, and narrowed the astatides' gaps by up to 0.9 eV.", "The gap in r²SCAN+rVV10 is typically 20 to 30% too narrow, by our tests.", "With spin–orbit coupling a gap in r²SCAN+rVV10 is usually too narrow, so it needn't be nearer the real one than the gap without."], "values": {"r²SCAN_gap_without_the_coupling_eV": 3.96, "r²SCAN_gap_with_the_coupling_eV": 3.38, "valence_top_at": "Γ", "conduction_bottom_at": "Γ", "valence_spin_splitting_meV": 0, "valence_spin_splitting_coefficient_α_eV_Å": 0, "conduction_spin_splitting_meV": 0, "conduction_spin_splitting_coefficient_α_eV_Å": 0}, "structure": {"cell": {"a": 15.712, "b": 4.763, "c": 11.67, "beta": 119.31}, "sites": [["Rb", "2a", 0, 0, 0], ["Rb", "4i", 0.2064, 0, 0.8215], ["Rb", "4i", 0.3841, 0, 0.6135], ["At", "2c", 0, 0, 0.5], ["Cl", "4i", 0.2051, 0, 0.2886], ["Cl", "4i", 0.4066, 0, 0.1017]], "relaxed_in": "r²SCAN+rVV10", "starting_structure": "a guess, made by putting other elements into another crystal's structure, with its cell estimated from like compounds, by learned potentials and a fit to DFT's volumes"}, "ground_state": {"method": "r²SCAN+rVV10", "program": "dft", "energy_above_hull_meV_per_atom": 25, "magnetic_order": "none"}, "notes_on_the_results": {"notes": ["Without the coupling, the valence edge at Γ has three levels within 606 meV. With it, the second pair of levels there lies 489 meV lower than the first, and the third 2.14 eV lower. The closest fit to one threefold level has a split-off energy of 1.84 eV. That doesn't count as a value, since levels so far apart may be unrelated, and fit by chance.", "Without the coupling, the conduction edge isn't a threefold level that lies clear of the other bands, so it gets no split-off energy."]}, "run_times": {"this_property": ["r²SCAN single point, 2 runs (10 atoms): 14 s (30 k-points) and 33 s (108 k-points) on 4 vCPUs (Intel Xeon).", "r²SCAN single point with band energies (10 atoms, 30 k-points, bands at 63 k-points): 13 s on 16 vCPUs (Intel Xeon).", "r²SCAN single point with band energies (10 atoms, 30 k-points, bands at 5 k-points): 16 s on 4 vCPUs (Intel Xeon).", "r²SCAN+SOC single point with band energies (10 atoms, 30 k-points, with a search for the band edges over many further k-points): 4.8 min on 16 vCPUs (Intel Xeon).", "Together these used 85 vCPU-minutes."]}}